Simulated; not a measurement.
{"formula": "Gd3Ag2Al7", "space_group": "R-3m", "property": "orbital make-up of the electronic states", "method": {"name": "r²SCAN, with Löwdin's projections of the states", "program": "our DFT code", "known_error": "In our tests on 61 crystals, our DFT code and VASP agreed within 0.05 eV on a centre and 1 point on a share nine times in ten, but another choice of orbitals often changes a share by 10 to 60% of itself, and typically moves a centre by 0.1 eV, or by 0.3 for an early metal's d and 0.7 for a metal's p."}, "notes": ["Our DFT code projects the states on free atoms' orbitals, made orthogonal by Löwdin's method, and our own script averages over energy, so counts and shares are approximate.", "A shell's centre is the mean energy of the middle 80% of its filled states, over all its element's atoms, and its marks are the means around their 10% and 90% points. Its count includes its share of the bonds, so a formally empty shell has one too.", "r²SCAN puts Gd's filled 4f states about 3 eV too high, and its empty ones too low.", "Energies are from the Fermi level, and states are counted down to −12 eV, or −17 for Gd 5d and Al 3p. A shell may have gaps between its marks, so its centre is a mean and needn't be a level. Weight in a distant band can pull a mark far out, and the centre too.", "Densities of states are of both spins, and are converged to about 5%, except beside narrow peaks and in dips. Those at the Fermi level are averaged over about 0.1 eV, so beside a steep edge they take in its tail.", "The rest of the states lies in shells that aren't named, such as most elements' outer s, or in no orbital, as between the atoms. Most metals' empty p shells aren't projected on, so their neighbours' counts and shares take in part of that weight.", "The d shell of Gd is wide enough to take in part of the neighbours' states, so its weight in the filled states and at the Fermi level can be too high.", "These states are calculated without spin–orbit coupling, which would split Gd 4f.", "The remaining notes are on the crystal's structure and ground state.", "r²SCAN can choose the wrong magnetic order in a metal."], "caution": "The crystal's structure or ground state is in some doubt; see the notes after the results.", "values": {"filled_shells": {"Gd 5d": {"electrons_per_atom": 2.3, "centre_eV": -2.0, "lower_mark_eV": -5.9, "upper_mark_eV": -0.3}, "Gd 4f": {"electrons_per_atom": 7.0, "centre_eV": -5.26, "lower_mark_eV": -5.9, "upper_mark_eV": -5.0}, "Ag 4d": {"electrons_per_atom": 9.7, "centre_eV": -5.91, "lower_mark_eV": -6.8, "upper_mark_eV": -4.7}, "Al 3p": {"electrons_per_atom": 2.3, "centre_eV": -3.23, "lower_mark_eV": -7.3, "upper_mark_eV": -0.8}}, "states_at_the_fermi_level_per_eV_per_atom": 0.34, "mean_states_per_eV_per_atom_in_ranges_from_the_fermi_level": {"−1.5 to 0 eV": 0.46, "−0.3 to 0 eV": 0.35, "0 to 0.3 eV": 0.28, "0 to 1.5 eV": 0.73}, "shares_at_the_fermi_level_percent": {"Gd 5d": 46, "Al 3p": 37, "Gd 4f": 3, "Ag 4d": 2, "the rest": 13}, "states_at_the_fermi_level_per_eV_per_atom_of_its_element": {"Gd 5d": 0.62, "Gd 4f": 0.04, "Ag 4d": 0.042, "Al 3p": 0.21}}, "structure": {"cell": {"a": 5.564, "c": 26.307}, "sites": [["Gd", "3a", 0, 0, 0], ["Gd", "6c", 0, 0, 0.1425], ["Ag", "6c", 0, 0, 0.3356], ["Al", "3b", 0, 0, 0.5], ["Al", "18h", 0.1632, 0.8368, 0.2504]], "relaxed_in": "r²SCAN", "starting_structure": "a measured one from the Crystallography Open Database"}, "ground_state": {"method": "r²SCAN", "program": "our DFT code", "energy_above_hull_meV_per_atom": 0, "magnetic_order": "ferromagnetic", "kind_of_order_is_decided_in_this_method": false}, "notes_on_the_results": {"notes": ["Within 1.5 eV of the Fermi level the density of states, per eV and atom and averaged over about 0.1 eV, is highest (2.55) at +1.30 eV. It stays above half of that from +1.18 to +1.43 eV. Within 1.5 eV of the Fermi level it is lowest (0.18) at +0.35 eV.", "The remaining notes are on the crystal's structure and ground state.", "The magnetic order is undecided, since the lowest states are too close to rank with confidence."]}, "run_times": {"this_property": ["Our DFT code, r²SCAN single point with density of states (12 atoms, 8×8×8 k-mesh, 14×14×14 k-mesh for the density of states, spin-polarised): 74 s on 16 vCPUs (AMD EPYC)."]}}